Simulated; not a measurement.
{"fragment": "cyclo[C(CH2CH3)(SiCl3)CHCHCHCH]", "formula": "SiC7H9Cl3", "face": "CsCl-type RuSi(110)", "about": "Part of a network of reactions for the thermal atomic layer deposition of RuSi on itself. The slab was cut from the crystal at rev-vdW-DF2's lattice (a = 2.931 Å), and is 6.3 Å thick, with its lowest 50% of atoms held and Ru and Si outermost. In rev-vdW-DF2 it had the lowest surface energy of 8 endings of 5 low-index faces that aren't polar, each in its smallest cell, at chemical potentials midway between those of the film's equilibria with its two neighbouring solids. In rev-vdW-DF2's tests of this slab with Cl, CO and an adatom, a finer k-mesh than the energies' moved an energy of adsorption by up to 0.03 eV (1.5%), a wider cell (where the site was the same) by 0.02 eV (1.1%), and more held layers by 0.04 eV (2.2%), where the percentages are of those energies' mean size. The film is taken to be this form of the crystal, though it may grow in another, or be amorphous.", "method": "Plane-wave PAW DFT. rev-vdW-DF2 made the structures and vibrations, from starts that learned potentials proposed, and r²SCAN+rVV10, optB88-vdW and RPBE are single points on those structures. optB88-vdW is close kin to rev-vdW-DF2, so their agreement shows little, and RPBE has no dispersion, so it binds large fragments too weakly. A star marks what is adsorbed. Each fragment is alone in its cell on a clean face, where a film that grows is crowded and rough. Energies are electronic, with no zero-point energy unless they say so. The slab is Ru56Si56, with its lowest 56 atoms held, in a cell of 1.70 nm² by 25 Å, with a dipole correction. Its k-mesh is 2×2 shifted for structures and 3×3 for energies, which are extrapolated from a Gaussian smearing of 0.2 eV. Each energy had a search for lower electronic states. rev-vdW-DF2's also tested for a magnet, and the other methods have spin only where it found one. Free molecules and solids were relaxed in rev-vdW-DF2 too, in cells and meshes of their own, and each method has one cutoff for them and the slab. Atoms count as bonded within 1.22 times the sum of their covalent radii plus 0.1 Å, and hollows of different stacking aren't told apart. Wavenumbers are with the slab held still, so by the reduced mass the stretch of a bond to one of its atoms is too low, by up to about half where that atom is much the lighter.", "search": "The learned potential PET-MAD relaxed 112 starts, which were made by bringing the free molecule down onto the face, so a form that lies behind a barrier isn't among them. It then tried 96 changes to the lowest. Another learned potential relaxed 144 more starts. DFT relaxed 3 of the proposed structures.", "known_errors": ["Against 9 binding energies of H, O and small molecules on Ru, Rh and Ir, derived from measurements, the mean absolute error was 0.33 eV (29% of the mean size) in rev-vdW-DF2, 0.49 (43%) in r²SCAN+rVV10, 0.33 (29%) in optB88-vdW and 0.29 (25%) in RPBE. In rev-vdW-DF2, all of them were too strong. RPBE's error is mostly that of NH₃ and two alkanes, which it binds too weakly or not at all. In rev-vdW-DF2, 7 differences between them of over 0.2 eV (0.61 on average) were 25% off, and 100% had the right sign. So rev-vdW-DF2 missed our pass mark (0.2 eV and 25%, with differences under 50% off and 85% right in sign). Trends between faces are barely tested. No measured case had a halogen, a precursor or a large ligand, or was on Mo or a compound.", "A random 75 early fragments were searched again, about three times as hard and from another seed. In rev-vdW-DF2 that found a state over 0.1 eV lower (3% of a mean formation energy) in 6 of them, by at most 0.8 eV. The larger ones among them had had about 50 to 65 starts on PET-MAD, where later ones have 112."], "adsorption_energy_eV": {"reaction": "cyclo[C(CH2CH3)(SiCl3)CHCHCHCH](g) → cyclo[C(CH2CH3)(SiCl3)CHCHCHCH]*", "rev-vdW-DF2": -1.0, "r²SCAN+rVV10": -1.08, "optB88-vdW": -0.92, "RPBE": 0.86, "range": "1.94 eV, 201% of their mean size (0.16 eV without RPBE)", "signs": "differ, but only by RPBE's"}, "formation_energy_eV": {"reaction": "7 CH4(g) + SiH4(g) + 3 HCl(g) → cyclo[C(CH2CH3)(SiCl3)CHCHCHCH]* + 13 H2(g)", "rev-vdW-DF2": 3.65, "r²SCAN+rVV10": 4.39, "optB88-vdW": 3.59, "RPBE": 7.06, "range": "3.47 eV, 74% of their mean size (0.80 eV without RPBE)", "signs": "agree"}, "desorption": {"about": "Whole, by detailed balance with an ideal gas, assuming that every collision sticks with no barrier, on 15 sites a nm². It may react sooner. The adsorbate's atoms vibrate harmonically on a rigid slab, with imaginary modes and those under 50 cm⁻¹ raised to that, which understates the entropy of what is loosely bound.", "°C": [200, 300, 400], "rev-vdW-DF2_zero_point_change_on_adsorbing_eV": -0.01, "free_energy_of_adsorption_at_10_Pa_eV": {"rev-vdW-DF2": [0.51, 0.82, 1.13], "r²SCAN+rVV10": [0.43, 0.74, 1.05], "optB88-vdW": [0.59, 0.9, 1.21]}, "log10_rate_constant_per_s": {"rev-vdW-DF2": [9.2, 10.9, 12.1], "r²SCAN+rVV10": [8.3, 10.2, 11.5], "optB88-vdW": [10.0, 11.6, 12.7], "range": [1.7, 1.4, 1.2]}, "unbound_at_this_structure_or_too_weakly_bound_for_a_rate_in": ["RPBE"]}, "in_rev-vdW-DF2": {"bonded": "C to 1 Ru (×4)", "bonds_to_the_slab_Å": {"C13–Ru(s)": [2.41], "C15–Ru(s)": [2.27], "C17–Ru(s)": [2.29], "C19–Ru(s)": [2.33]}, "own_bonds_Å": {"C1–C5": 1.52, "C5–C8": 1.54, "C8–Si9": 1.96, "Si9–Cl10": 2.06, "Si9–Cl11": 2.06, "Si9–Cl12": 2.06, "C8–C13": 1.52, "C13–C15": 1.42, "C15–C17": 1.5, "C8–C19": 1.52, "C17–C19": 1.42}, "bader_charge_e": -0.27, "bader_charges_e": {"C1": 0.01, "C5": 0.01, "C8": -0.56, "Si9": 2.71, "Cl10": -0.72, "Cl11": -0.72, "Cl12": -0.72, "C13": -0.12, "C15": -0.14, "C17": -0.15, "C19": -0.13}, "work_function_eV": {"clean": 5.13, "with_it": 4.83}, "d_band_centre_of_the_bonded_atoms_when_clean_eV": -1.32, "largest_move_of_a_slab_atom_Å": 0.24, "wavenumbers_cm-1": "18 31 34 61 85 100 111 139 154 165 185 189 203 224 237 303 318 356 403 416 502 551 563 573 601 668 738 765 777 803 834 882 920 951 960 991 1046 1053 1069 1107 1144 1224 1235 1288 1309 1330 1355 1366 1415 1422 1438 2781 2842 2948 2986 3034 3077 3086 3089 3099", "poses_and_their_eV_above_it_on_the_structures_mesh": [["C to 1 Ru (×3); C to 1 Si", -0.01], ["C to 1 Ru (×4)", 0.0], ["H to 1 Ru; C to 1 Ru (×2)", 0.05]], "structure_Å": "C1 0.00 0.00 3.12; H2 0.65 0.13 4.00; H3 0.59 0.29 2.23; H4 -0.83 0.71 3.21; C5 -0.54 -1.42 2.98; H6 -1.28 -1.62 3.78; H7 -1.15 -1.47 2.05; C8 0.49 -2.56 2.93; Si9 0.79 -3.05 4.80; Cl10 1.57 -1.50 5.90; Cl11 2.06 -4.64 5.09; Cl12 -1.02 -3.59 5.63; C13 1.90 -2.38 2.39; H14 2.55 -1.58 2.76; C15 2.41 -3.67 2.07; H16 3.41 -4.00 2.33; C17 1.26 -4.62 2.04; H18 1.40 -5.68 2.28; C19 0.07 -3.90 2.35; H20 -0.83 -4.40 2.71; Ru(s) 2.44 -2.61 0.06; Ru(s) 0.16 -4.32 0.06"}, "run_times": ["a search for a fragment's poses with the learned potential PET-MAD (132 atoms): 884 s on 16 vCPUs (AMD EPYC).", "relaxations with a learned potential, and not DFT (132 atoms): 25 s on one shared H100.", "rev-vdW-DF2 relaxation of a slab, 4 runs (112 to 132 atoms): 51 to 1,620 s each on 16 vCPUs (AMD EPYC, Intel Xeon).", "rev-vdW-DF2 single point on a slab, with a search for lower electronic states, 4 runs (112 to 132 atoms): 32 to 483 s each on 16 vCPUs (AMD EPYC).", "r²SCAN+rVV10 single point on a slab, with a search for lower electronic states, 2 runs (112 to 132 atoms): 228 to 232 s each on 16 vCPUs (AMD EPYC).", "optB88-vdW single point on a slab, with a search for lower electronic states, 2 runs (112 to 132 atoms): 64 to 130 s each on 16 vCPUs (AMD EPYC, Intel Xeon).", "RPBE single point on a slab, with a search for lower electronic states, 2 runs (112 to 132 atoms): 51 to 112 s each on 16 vCPUs (AMD EPYC, Intel Xeon).", "rev-vdW-DF2 force constants of an adsorbate by finite differences in the DFT code, 4 runs (132 atoms): 724 to 1,624 s each on 16 vCPUs (AMD EPYC, Intel Xeon)."]}